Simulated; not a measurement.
{"formula": "AgRuF7", "space_group": "P2_1/c", "property": "vacancy", "of": {"defect": "Ag vacancy", "charge": 0}, "method": {"name": "r²SCAN+rVV10 supercell, relaxed in a fixed cell", "program": "dft", "known_error": "In 25 pure metals the vacancy's energy was 0.3 eV from the measured one on average and up to 1.1 eV off, and five vacancies other than O's in compounds with a gap were 0.2 to 1.1 eV too low; no alloy or metallic compound was checked, and of magnetic compounds only two oxides, whose O vacancies were 0.3 and 0.9 eV too high."}, "notes": ["It is in an antiferromagnetic supercell of 72 atoms that repeats every 9.9 Å.", "In the compound the chemical potential of Ag is at most its element's, and wherever it is lower, the vacancy costs less by as much.", "Only the neutral defect was calculated, though in a crystal with a gap a charged one may cost less.", "The remaining notes are on the crystal's structure and ground state.", "A non-collinear magnetic order, of which none was calculated, may be lower.", "Without a U, the gap in r²SCAN+rVV10 of a compound with moments on an open d shell can be several times too narrow.", "r²SCAN+rVV10 can choose the wrong magnetic order, or give one to a crystal that really has none."], "caution": "Some of these results are doubtful; see the notes after them.", "structure": {"cell": {"a": 8.362, "b": 5.349, "c": 11.865, "beta": 112.99}, "sites": [["Ag", "4e", 0.1552, 0.1882, 0.2215], ["Ru", "4e", 0.2868, 0.6943, 0.0563], ["F", "4e", 0.0251, 0.6212, 0.7349], ["F", "4e", 0.0486, 0.7438, 0.4973], ["F", "4e", 0.2741, 0.5267, 0.1957], ["F", "4e", 0.2443, 0.1023, 0.4713], ["F", "4e", 0.3238, -0.0036, 0.1491], ["F", "4e", 0.3053, 0.6311, 0.4294], ["F", "4e", 0.4761, 0.1359, 0.3781]], "relaxed_in": "r²SCAN+rVV10", "starting_structure": "a measured one from the Crystallography Open Database"}, "values": {"formation_energy_with_its_atom_put_in_its_element_eV": 3.95, "the_same_with_no_atom_moved_eV": 4.65, "element_as": "fcc Ag (space group Fm-3m)", "change_of_net_moment_muB": 1.0}, "ground_state": {"method": "r²SCAN+rVV10", "program": "dft", "energy_above_hull_meV_per_atom": 0, "magnetic_order": "antiferromagnetic"}, "notes_on_the_results": {"notes": ["Relaxing moves the nearest atoms: 4 F by between 0.07 Å inwards and 0.23 Å outwards.", "The crystal's gap in r²SCAN+rVV10 is 0.84 eV, and the vacancy leaves 2.0 empty states in it, about 0.5 eV above the valence band, and 1.0 holes in the valence band or near it.", "Many real oxides, nitrides and halides trap a hole on one or two anions beside a cation's vacancy, and a functional without exact exchange tends to spread it. So such a vacancy's empty levels may lie much deeper in the gap, and nothing here shows that it is a shallow acceptor.", "A learned potential (PET-OMat) gave DFT its first guess. It also pushed the atoms around this vacancy to look for other minima, and the lowest that it reached in that way led DFT to a higher form. Also relaxed: the same site from a pushed guess, 0.74 eV higher (its largest move is Ag's 2.08 Å and its shortest new contact is Ag–F at 2.01 Å).", "The remaining notes are on the crystal's structure and ground state.", "Its volume ends 6% smaller than in the measured structure from which it began. The calculation leaves out thermal and zero-point expansion.", "The ground state leaves out spin–orbit coupling, which is strong on Ru, and can change or remove the moments, and with them the order and any gap."]}, "run_times": {"this_property": ["The learned potential PET-OMat, relaxations of a supercell with a vacancy (71 atoms, 1 defect position): 4.2 min on 16 vCPUs (AMD EPYC).", "r²SCAN+rVV10 relaxation in a fixed cell, 3 runs (15 k-points, spin-polarised): from 2.0 min (72 atoms, 6 steps) to 3.9 min (71 atoms, 11 steps) on 16 vCPUs (AMD EPYC), summing to 8.8 min.", "r²SCAN+rVV10 single point, 6 runs (spin-polarised): from 29 s (36 atoms, 30 k-points) to 5.2 min (71 atoms, 48 k-points) on 16 vCPUs, summing to 11 min.", "Together these used 6.4 vCPU-hours.", "Its runs, timed or not, include those on the perfect crystal, but not any shared ones behind its element's energy."]}}